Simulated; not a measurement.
{"formula": "Y3AuAl3Ge2", "space_group": "P-62m", "property": "electric field gradients and quadrupole couplings", "method": {"name": "r²SCAN", "program": "dft", "known_error": "These runs use's own PAW data, which differ from the ground state's."}, "notes": ["The gradients are for atoms at rest. Vzz is the tensor's principal value of largest size. A coupling is the size of eQVzz/h, for the isotope's tabulated quadrupole moment Q (Stone, IAEA, INDC(NDS)-0833, 2021).", "Spin–orbit coupling is left out, which can move the gradients at and beside Au. In our tests it moved some heavy elements' by next to nothing, and Bi's in Bi₂Se₃ by over half."], "caution": "Some of these results are doubtful; see the notes after them.", "values": {"sites": {"Y": {"Vzz_1e21_V_per_m2": 1.28, "asymmetry": 0.22}, "Au": {"Vzz_1e21_V_per_m2": -7.65, "asymmetry": 0.0, "Vzz_axis": "along c", "isotope": "197Au", "quadrupole_coupling_size_MHz": 101, "highest_NQR_line_MHz": 50.6}, "Al": {"Vzz_1e21_V_per_m2": -0.82, "asymmetry": 0.88, "isotope": "27Al", "quadrupole_coupling_size_MHz": 2.91, "highest_NQR_line_MHz": 0.785}, "Ge": {"Vzz_1e21_V_per_m2": -10.7, "asymmetry": 0.0, "isotope": "73Ge", "quadrupole_coupling_size_MHz": 50.9, "highest_NQR_line_MHz": 8.48}}}, "structure": {"cell": {"a": 7.046, "c": 4.245}, "sites": [["Y", "3f", 0.4143, 0, 0], ["Au", "1a", 0, 0, 0], ["Al", "3g", 0.7646, 0, 0.5], ["Ge", "2d", "1/3", "2/3", 0.5]], "relaxed_in": "r²SCAN", "starting_structure": "a calculated one from the Alexandria database"}, "ground_state": {"method": "r²SCAN", "program": "dft", "energy_above_hull_meV_per_atom": 3, "magnetic_order": "none"}, "notes_on_the_results": {"notes": ["By Löwdin's projections in the DFT code, Au's d orbitals hold 9.51 electrons, and dxy + dx²−y² − (dxz + dyz)/2 − dz² is +0.03, with z along the axis of Vzz. These counts move charge from anions to cations, so they compare only between sites with like neighbours, and to about 0.03 electron. A positive imbalance makes Vzz more positive, but uneven p orbitals, which aren't counted, often outweigh it.", "The gradient at Au is less sure than the known error says. Those of linear gold(I) were 11 to 38% too small, and those of square-planar gold(III) up to 1.9 mm/s off, most of all where the measured one is near zero.", "At Y, Al and Ge, a coarser mesh of k-points may change the gradient by up to a quarter, or by 0.04 × 10²¹ V/m² where it is small.", "Where the asymmetry is near 1, Vzz's sign and axis say little."]}, "run_times": {"this_property": ["r²SCAN single point with electric field gradients (9 atoms, 2,736 k-points): 88 s on 4 vCPUs (Intel Xeon).", "r²SCAN single point with electric field gradients on a coarser k-mesh as a check (9 atoms, 1,215 k-points): 52 s on 4 vCPUs (Intel Xeon).", "r²SCAN single point (9 atoms, 588 k-points): 16 s on 4 vCPUs (AMD EPYC).", "Together these used 10 vCPU-minutes."]}}